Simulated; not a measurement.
{"material": "amorphous Zr₇₀Sr₃₀ oxynitride with 20% N", "family": "amorphous high-κ oxides", "design": {"base": "Zr", "second": "Sr", "second_percent": 30, "third": null, "third_percent": 0, "fourth": null, "fourth_percent": 0, "nitrogen": 20}, "nominal_atomic_percent": {"N": 12.14, "O": 48.57, "Sr": 11.79, "Zr": 27.5}, "method": "One cell of this glass, which learned potentials quenched from the melt and DFT then relaxed. One cell's values scatter about the glass's. Springs kept the hot anions from pairing. So fast a quench leaves more disorder than a real glass has, and the composition may really crystallise or unmix. VASP then calculated the cells in r²SCAN+rVV10 at one k-point, without spin. A cell counts as relaxed if no force is over 0.15 eV/Å. A learned potential proposes how the ions follow a strain or a field, and directions in which it slides are pinned. That can leave one cell's modulus a fifth too high. The moduli are Voigt's averages, an upper bound. Neighbours are counted within 1.32 times the cation's usual distance to its three nearest anions, and their means are over the cations. The mean bond length averages each kind of bond's median. The formation energy is from the elements' crystals and molecules, whose runs had their own cutoff and k-meshes, with no correction. The electrons' responses are plain r²SCAN's. The spectrum is of independent electrons on a finer mesh, with the empty bands raised by HSE06's shift. Tauc's line is fitted where α is 30,000 to 200,000 per cm, and no gap is given where it ends well below the cells' lowest transitions. The index is at 633 nm, from ε∞ in a finite field, with that spectrum's dispersion.", "check_against_measurements": {"summary": "Against measurements on dense films and bulk glasses of oxides and oxynitrides, this method's mean error, and its root-mean-square error in a change, were: density 1% low and 5% (45 cases); Young's modulus 18% low and 21% (29 cases); index 1% high and 3% (34 cases); dielectric constant κ 3% low and 37% (76 cases); Tauc gap 13% low and 23% (31 cases, and 1 with no value). Over amorphous materials of all sorts, they were 1% high and 2% for 50 bond lengths, and 1% high and 13% for 53 coordination numbers. No formation energy or thermal conductivity was compared.", "properties": {"density": {"bar": "met", "least_change_taken_as_resolved": "12%"}, "Young's modulus": {"bar": "missed, with an error in a change of 21% (23% among films), against a bar of 11% and 64% for predicting no change", "least_change_taken_as_resolved": "26%"}, "refractive index": {"bar": "missed, with an error in a change of 4.1% among films, against a bar of 3.5% and 19% for predicting no change", "least_change_taken_as_resolved": "7%"}, "dielectric constant κ": {"bar": "missed, with an error in a change of 37% (45% among films), against a bar of 15% and 90% for predicting no change", "least_change_taken_as_resolved": "57%"}, "Tauc gap": {"bar": "missed, with an error in a change of 23%, against a bar of 9% and 39% for predicting no change", "least_change_taken_as_resolved": "26%"}, "mean bond length": {"bar": "missed, with an error in a change of 2.7% among films, against a bar of 2% and 22% for predicting no change", "least_change_taken_as_resolved": "4%"}, "mean coordination number": {"bar": "missed, with an error in a change of 13% (15% among films), against a bar of 10% and 69% for predicting no change", "least_change_taken_as_resolved": "17%"}}}, "known_limit": "In the comparison with measurements, five of nine films with much La or Zr had a calculated κ of 1.6 to 1.8 times the measured one, though two of LaLuO₃ had a third too little. So a rise in κ that comes from adding either may not be real.", "atoms_in_the_cell": {"N": 12, "O": 48, "Sr": 12, "Zr": 27}, "density_g_per_cm3": 5.315, "youngs_modulus_gpa": 119.589, "mean_coordination": 6.103, "mean_bond_length_angstrom": 2.269, "formation_energy_ev_per_atom": -3.145, "static_dielectric_constant": 25.242, "refractive_index": 2.234, "tauc_gap_ev": 3.612, "bulk_modulus_gpa": 109.586, "shear_modulus_gpa": 45.363, "electronic_dielectric_constant": 4.734, "hse06_gap_between_levels_at_gamma_ev": 3.479, "failures": [], "structure_from_the_learned_potential": {"cubic_cell_side_angstrom": 11.192, "positions_angstrom": {"N": [[5.046, 8.957, 1.901], [0.433, 4.603, 1.734], [6.673, 0.532, 1.759], [10.162, 6.586, 9.401], [1.259, 1.312, 0.761], [7.115, 0.085, 10.162], [7.335, 2.888, 10.409], [3.856, 0.427, 1.212], [10.303, 6.085, 6.503], [1.507, 4.685, 9.716], [9.776, 0.569, 2.313], [1.425, 7.734, 7.968]], "O": [[4.243, 1.858, 9.561], [1.163, 3.68, 7.193], [5.377, 1.118, 4.393], [2.817, 3.85, 0.874], [1.244, 10.358, 2.406], [1.118, 7.151, 0.059], [10.228, 9.037, 0.232], [6.73, 7.16, 3.54], [7.418, 9.039, 0.349], [3.812, 7.141, 4.639], [8.897, 8.363, 6.351], [7.544, 8.528, 8.711], [5.714, 5.768, 1.162], [8.318, 1.39, 7.815], [1.614, 9.96, 10.158], [10.251, 9.493, 8.453], [0.478, 2.14, 3.549], [3.491, 4.893, 6.921], [8.941, 5.521, 0.794], [1.056, 7.384, 5.224], [3.722, 7.427, 10.172], [4.512, 4.891, 3.319], [6.149, 3.215, 7.441], [7.156, 10.181, 4.155], [4.214, 7.647, 7.35], [8.911, 1.061, 4.949], [4.12, 4.57, 9.781], [3.254, 2.159, 6.63], [10.094, 2.953, 0.183], [11.017, 9.844, 5.216], [8.215, 2.782, 2.083], [4.431, 9.837, 4.961], [7.269, 6.026, 6.603], [9.739, 0.315, 10.565], [9.761, 4.246, 3.972], [1.517, 4.754, 4.634], [2.928, 10.384, 7.381], [7.512, 5.736, 9.349], [2.283, 0.513, 4.626], [5.735, 0.227, 7.281], [10.294, 7.018, 2.976], [4.227, 10.105, 10.091], [7.107, 3.218, 4.407], [2.958, 6.482, 1.782], [9.834, 3.806, 8.621], [2.965, 2.775, 3.577], [0.085, 1.496, 6.041], [1.643, 2.002, 9.453]], "Sr": [[2.169, 9.272, 4.341], [5.534, 5.403, 8.074], [8.36, 8.808, 2.59], [6.183, 7.269, 10.627], [4.938, 3.453, 5.215], [6.091, 8.013, 5.668], [8.48, 3.48, 6.365], [5.155, 3.229, 0.498], [2.752, 8.874, 0.907], [7.951, 10.603, 6.53], [7.557, 5.025, 2.864], [10.689, 1.266, 8.397]], "Zr": [[5.393, 10.514, 3.302], [2.792, 6.621, 6.256], [4.098, 0.274, 6.169], [7.449, 1.469, 3.585], [2.605, 4.646, 2.799], [3.175, 8.859, 8.635], [8.513, 6.904, 7.845], [8.532, 9.769, 10.025], [11.022, 10.94, 0.948], [5.764, 10.487, 0.339], [1.611, 2.61, 5.425], [8.69, 4.386, 10.251], [0.961, 3.222, 11.137], [2.855, 5.764, 10.894], [8.195, 1.391, 0.38], [6.532, 1.673, 8.64], [10.933, 5.803, 4.572], [2.91, 0.559, 10.474], [10.897, 8.355, 6.575], [2.39, 1.066, 2.516], [4.951, 6.886, 2.657], [2.917, 3.378, 8.481], [10.255, 3.037, 2.378], [10.722, 0.446, 4.35], [10.733, 6.322, 1.13], [0.048, 5.198, 8.233], [0.195, 8.255, 9.702]]}}, "structure_relaxed_by_dft": {"cubic_cell_side_angstrom": 11.161, "positions_angstrom": {"N": [[5.057, 8.897, 1.868], [0.435, 4.62, 1.721], [6.641, 0.549, 1.713], [10.146, 6.502, 9.501], [1.291, 1.286, 0.739], [7.121, 0.063, 10.11], [7.326, 2.868, 10.374], [3.857, 0.349, 1.267], [10.275, 6.114, 6.524], [1.54, 4.654, 9.707], [9.743, 0.606, 2.249], [1.419, 7.634, 7.971]], "O": [[4.277, 1.819, 9.571], [1.161, 3.671, 7.195], [5.308, 1.127, 4.345], [2.824, 3.818, 0.904], [1.203, 10.348, 2.428], [1.153, 7.124, 0.064], [10.208, 8.973, 0.254], [6.722, 7.157, 3.563], [7.422, 9.011, 0.355], [3.792, 7.097, 4.595], [8.841, 8.35, 6.282], [7.511, 8.486, 8.676], [5.688, 5.747, 1.16], [8.286, 1.408, 7.78], [1.614, 9.906, 10.129], [10.194, 9.371, 8.415], [0.461, 2.189, 3.51], [3.478, 4.861, 6.915], [8.899, 5.445, 0.854], [1.038, 7.387, 5.218], [3.75, 7.396, 10.128], [4.534, 4.85, 3.301], [6.075, 3.216, 7.441], [7.119, 10.23, 4.104], [4.195, 7.617, 7.299], [8.894, 1.072, 4.897], [4.151, 4.535, 9.78], [3.242, 2.132, 6.622], [10.076, 2.943, 0.186], [10.965, 9.85, 5.203], [8.142, 2.781, 2.078], [4.394, 9.808, 4.888], [7.245, 6.011, 6.576], [9.74, 0.291, 10.502], [9.706, 4.264, 3.994], [1.51, 4.788, 4.65], [2.902, 10.312, 7.296], [7.494, 5.714, 9.311], [2.199, 0.528, 4.615], [5.723, 0.207, 7.232], [10.268, 7.037, 2.964], [4.218, 10.067, 10.034], [7.075, 3.19, 4.429], [2.962, 6.472, 1.792], [9.83, 3.803, 8.595], [2.94, 2.785, 3.606], [0.04, 1.538, 6.0], [1.669, 1.978, 9.431]], "Sr": [[2.13, 9.257, 4.349], [5.504, 5.425, 8.057], [8.351, 8.776, 2.612], [6.188, 7.242, 10.619], [4.922, 3.448, 5.211], [6.084, 8.033, 5.662], [8.481, 3.449, 6.331], [5.197, 3.253, 0.563], [2.749, 8.839, 0.916], [7.966, 10.612, 6.485], [7.497, 5.008, 2.92], [10.66, 1.358, 8.368]], "Zr": [[5.328, 10.491, 3.229], [2.764, 6.576, 6.219], [4.09, 0.274, 6.125], [7.398, 1.441, 3.57], [2.603, 4.656, 2.814], [3.179, 8.824, 8.597], [8.498, 6.869, 7.808], [8.529, 9.711, 9.985], [11.001, 10.892, 0.918], [5.762, 10.457, 0.297], [1.598, 2.621, 5.417], [8.684, 4.387, 10.224], [0.983, 3.219, 11.134], [2.888, 5.743, 10.88], [8.201, 1.377, 0.383], [6.496, 1.677, 8.627], [10.883, 5.827, 4.558], [2.9, 0.544, 10.461], [10.841, 8.361, 6.551], [2.384, 1.083, 2.518], [4.939, 6.881, 2.673], [2.95, 3.35, 8.471], [10.185, 3.086, 2.371], [10.715, 0.467, 4.288], [10.671, 6.341, 1.096], [0.093, 5.202, 8.232], [0.222, 8.197, 9.687]]}}, "run_times": ["melt and quench on the learned potential PET-MAD-S 1.6 (with VASP's single points, to correct its pressure), 6 runs (97 to 102 atoms): 6,695 to 14,755 s each on 4 vCPUs (AMD EPYC).", "r²SCAN+rVV10 relaxation in VASP, 6 runs (97 to 102 atoms): 287 to 1,631 s each on 16 vCPUs (AMD EPYC, Intel Xeon).", "r²SCAN response to a field in VASP, 4 runs (97 to 102 atoms): 1,456 to 3,047 s each on 16 vCPUs (AMD EPYC, Intel Xeon).", "r²SCAN+rVV10 force constants in VASP, 4 runs (97 to 102 atoms): 453 to 1,046 s each on 16 vCPUs (AMD EPYC, Intel Xeon).", "r²SCAN+rVV10 elastic constants in VASP, 6 runs (97 to 102 atoms): 936 to 1,121 s each on 16 vCPUs (AMD EPYC, Intel Xeon).", "HSE06 levels in VASP, 4 runs (97 to 102 atoms): 264 to 392 s each on 16 vCPUs (AMD EPYC, Intel Xeon).", "r²SCAN optical spectrum in VASP, 4 runs (97 to 102 atoms): 677 to 1,105 s each on 16 vCPUs (AMD EPYC, Intel Xeon)."]}